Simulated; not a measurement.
{"formula": "Bi2Se3", "space_group": "R-3m", "property": "the elastic constants, and the bulk, shear and Young's moduli", "method": {"name": "small strains, starting from the crystal as relaxed in revTPSS", "program": "VASP 6.6.1", "run_in": "revTPSS", "as_run": ["VASP strained the relaxed crystal, in revTPSS."], "by_quantity": ["bulk modulus: revTPSS, Hill's mean"], "in_general": "The cell is strained slightly along each independent direction, its atoms are relaxed, and the elastic constants are read from the stresses, in the ground state's own method and magnetic order. The moduli are Hill's means for a dense polycrystal at 0 K. They say how a perfect crystal gives at first, and nothing of when it yields or breaks. Our DFT code, VASP or ABINIT gives the forces and stresses, and our own scripts fit the constants to them. Outside our DFT code they also relax the atoms, and they correct VASP's stress for its cutoff."}, "notes": ["VASP strained the relaxed crystal, in revTPSS."], "caution": "Some of these results are doubtful; see the notes after them.", "values": {"bulk_modulus_in_GPa": 19, "shear_modulus_in_GPa": 14, "Young's_modulus_in_GPa": 35}, "structure": {"cell": {"a": 4.139, "c": 29.912}, "sites": [["Bi", "6c", 0, 0, 0.3982], ["Se", "3a", 0, 0, 0], ["Se", "6c", 0, 0, 0.2159]], "relaxed_in": "revTPSS", "starting_structure": "a measured one from the Crystallography Open Database"}, "notes_on_the_results": {"notes": ["Elastic constants in GPa (atoms relaxed under strains of about 1%, x along a and y in the plane of a and b): C₁₁ = 69.5, C₁₂ = 19.1, C₁₃ = 8.7, C₃₃ = 14.6, C₄₄ = 10.7, C₁₄ = −5.6.", "A polycrystal, by Hill's mean: bulk modulus 19.4 GPa, shear modulus 14.3 GPa, Young's modulus 34.5 GPa, Poisson's ratio 0.20. The crystal is so anisotropic that the mean is only a rough guide, since Reuss's and Voigt's bounds put the bulk modulus between 13.7 and 25.2 GPa and the shear modulus between 11.5 and 17.1 GPa."]}, "run_times": {"this_calculation": ["The learned potential PET-OMat, finite-difference Hessian to precondition DFT's relaxation, 5 runs (5 atoms): 9 to 10 s each on 4 vCPUs (AMD EPYC), summing to 49 s.", "VASP, revTPSS relaxation in a fixed cell for the elastic constants, 5 runs (5 atoms, 432 k-points): from 1.7 min (2 steps) to 4.4 min (3 steps) on 16 vCPUs, summing to 17 min.", "VASP, revTPSS single point for the elastic constants (5 atoms, 432 k-points): 90 s on 4 vCPUs (Intel Xeon).", "Together these used 4.6 vCPU-hours."]}}